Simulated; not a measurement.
{"formula": "Ba6SrZr(BO3)6", "space_group": "R-3", "property": "surface energy and band edges", "of": {"face": "(1 0 -1 1)", "terminations": ["Ba, with 2 O at 0.33 Å beneath it as cut", "BO, with SrO2 at 0.40 Å beneath it as cut"]}, "method": {"name": "r²SCAN on a slab, with HSE06 for the band edges that are marked so", "program": "dft", "known_error": "In our tests on ten faces, ionisation energies were on average 0.4 eV off in HSE06 and 0.8 in r²SCAN, and up to 1.1 and 1.7 too low (MgO), and seven faces' affinities 0.3 and 0.4 eV off on average, and up to 0.9 and 1.2; the surface energy is untested."}, "notes": ["The band edges are the crystal's own, and leave out the face's states in the gap, which either side may hold.", "The cut breaks 12.5 Ba–O (2.62 to 3.06 Å), 3.1 Sr–O (2.52 Å) and 1.6 B–O (1.41 Å) bonds per nm², for the two new faces together.", "The slab's two sides differ, so its energy and stress are their means, and any pair of numbers is in the order of the terminations.", "The slab is bare and stoichiometric. A learned potential (PET-OMat) chose its cut and starting positions, from which r²SCAN relaxed it, with its middle held. A reconstruction may have been missed.", "The remaining notes are on the crystal's structure and ground state.", "The gap in r²SCAN is typically 20 to 30% too narrow, by our tests."], "caution": "Some of these results are doubtful; see the notes after them.", "values": {"mean_surface_energy_J_per_m2": 0.83, "ionisation_energy_eV": [4.14, 6.15], "electron_affinity_eV": [-0.55, 1.45], "ionisation_energy_hse06_eV": [4.93, 6.98], "electron_affinity_hse06_eV": [-0.95, 1.1], "filled_surface_states_above_valence_top_eV": 0.6, "mean_tensile_surface_stress_averaged_over_directions_N_per_m": -0.1, "outer_atoms_move_out_from_slab_middle_A": [{"Ba": -0.19}, {"O": -0.23, "B": -0.1}]}, "structure": {"cell": {"a": 12.982, "c": 9.627}, "sites": [["Ba", "18f", 0.0371, 0.4678, 0.3092], ["Sr", "3a", 0, 0, 0], ["Zr", "3b", 0, 0, 0.5], ["B", "18f", 0.0596, 0.1925, 0.2433], ["O", "18f", 0.0092, 0.2575, 0.1995], ["O", "18f", 0.0377, 0.8692, 0.1605], ["O", "18f", 0.0423, 0.1517, 0.3822]], "relaxed_in": "r²SCAN", "starting_structure": "a calculated one from the Materials Cloud three-dimensional crystals database, as copied in the data set Massive Atomic Diversity", "slab": {"atoms": 96, "thickness_A": 21.9, "surface_cell": {"a": 8.15, "b": 8.15, "gamma": 105.5}}}, "ground_state": {"method": "r²SCAN", "program": "dft", "energy_above_hull_meV_per_atom": 0, "magnetic_order": "none"}, "notes_on_the_results": {"notes": ["Relaxing moves O atoms by up to 1.3 Å, so the values are of a face that has rearranged, and may no longer end as it was cut.", "The slab's lowest empty level lies 1.0 eV below the crystal's conduction band. It isn't counted as a state of the face, since it is bound by under 0.7 eV, if at all, and so probably spreads into the vacuum."]}, "run_times": {"this_property": ["The learned potential PET-OMat, first guess at the structure, which DFT may not use (32 atoms): 10 s on 4 vCPUs (AMD EPYC).", "The learned potential PET-OMat, screening and relaxations of candidate slabs, 4 runs: from 3.0 min (at most 128 atoms, 1 face) to 19 min (at most 128 atoms, 13 faces) on 16 vCPUs, summing to 37 min.", "r²SCAN single point, 12 runs: from 19 s (64 atoms, 9 k-points, cell with vacuum) to 7.4 min (160 atoms, 36 k-points, cell with vacuum) on 16 vCPUs, summing to 24 min.", "r²SCAN single point, 5 runs: from 19 s (32 atoms, 36 k-points) to 2.5 min (64 atoms, 4 k-points, cell with vacuum) on 4 vCPUs, summing to 4.8 min.", "r²SCAN single point (160 atoms, 36 k-points, cell with vacuum): 24 s on one H100 GPU.", "r²SCAN relaxation in a fixed cell, 4 runs (4 k-points, cell with vacuum): from 60 s (64 atoms, 7 steps) to 3.6 min (160 atoms, 8 steps) on 16 vCPUs (Intel Xeon), summing to 8.1 min.", "r²SCAN relaxation in a fixed cell (64 atoms, 4 k-points, cell with vacuum, 7 steps): 56 s on 4 vCPUs (Intel Xeon 6975P-C).", "r²SCAN relaxation in a fixed cell (96 atoms, 4 k-points, cell with vacuum, 7 steps): 6 s on one H100 GPU.", "r²SCAN single point with band energies, 3 runs (9 k-points, cell with vacuum): from 92 s (96 atoms, bands at 20 k-points) to 7.1 min (160 atoms, bands at 14 k-points) on 16 vCPUs, summing to 11 min.", "r²SCAN single point with band energies (32 atoms, 3×3×3 k-mesh, bands at 1 k-point): 8 s on 4 vCPUs (AMD EPYC 9R45).", "HSE06 single point with band energies (32 atoms, 3×3×3 k-mesh, bands at 2 k-points): 29 s on 16 vCPUs (AMD EPYC).", "HSE06 single point, 3 runs (4 k-points, cell with vacuum): from 49 s (64 atoms) to 5.4 min (96 atoms) on 16 vCPUs, summing to 8.1 min.", "Together these used 24 vCPU-hours and 29 s of an H100.", "These runs were for 4 cuts of its faces together."]}}